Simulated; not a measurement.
{"formula": "La2Si2O7", "space_group": "P-1", "property": "Raman spectrum", "method": {"name": "harmonic modes at Γ, from force constants, Born charges and Raman tensors by perturbation theory in r²SCAN, with Placzek's formula for a powder's areas at 532 nm and 300 K, off resonance", "program": "The DFT code, with our own scripts for the modes, their symmetries and their areas", "known_error": "In our tests on 40 insulators, half of 110 measured Raman lines were met within 1.4%, and nine in ten within 7%; the line of largest area was the one that is measured strongest in 8 of 10 crystals (whose spectra we took from memory), and no efficiency was set against a measured one."}, "notes": ["Strongest means of largest area. Widths aren't calculated, and a narrow line may stand taller.", "Only a few kinds of bond are examined in naming a mode's motion, so it may also stretch others.", "The remaining notes are on the crystal's structure and ground state.", "The gap in r²SCAN is typically 20 to 30% too narrow, by our tests."], "caution": "Some of these results are doubtful; see the notes after them.", "values": {"lines_allowed_by_symmetry": 66, "strongest_line_cm-1": 335, "strongest_line_percent_of_area": 8, "strongest_line_efficiency_1e-9_per_cm_per_sr": 21, "total_efficiency_1e-9_per_cm_per_sr": 270, "lines": [{"frequency_cm-1": 50, "symmetry": "Ag", "area_percent_of_strongest": 30, "kinetic_energy_and_motion": "La 79%, O 16%"}, {"frequency_cm-1": 69, "symmetry": "Ag", "area_percent_of_strongest": 27, "kinetic_energy_and_motion": "La 87%"}, {"frequency_cm-1": 75, "symmetry": "Ag", "area_percent_of_strongest": 14, "kinetic_energy_and_motion": "La 81%"}, {"frequency_cm-1": 77, "symmetry": "Ag", "area_percent_of_strongest": 26, "kinetic_energy_and_motion": "La 79%, O 15%"}, {"frequency_cm-1": 95, "symmetry": "Ag", "area_percent_of_strongest": 11, "kinetic_energy_and_motion": "La 86%"}, {"frequency_cm-1": 97, "symmetry": "Ag", "area_percent_of_strongest": 4, "kinetic_energy_and_motion": "La 88%"}, {"frequency_cm-1": 103, "symmetry": "Ag", "area_percent_of_strongest": 8, "kinetic_energy_and_motion": "La 83%"}, {"frequency_cm-1": 114, "symmetry": "Ag", "area_percent_of_strongest": 19, "kinetic_energy_and_motion": "La 78%, O 17%"}, {"frequency_cm-1": 120, "symmetry": "Ag", "area_percent_of_strongest": 6, "kinetic_energy_and_motion": "La 78%"}, {"frequency_cm-1": 139, "symmetry": "Ag", "area_percent_of_strongest": 7, "kinetic_energy_and_motion": "La 52%, O 38%"}, {"frequency_cm-1": 140, "symmetry": "Ag", "area_percent_of_strongest": 20, "kinetic_energy_and_motion": "La 64%, O 28%"}, {"frequency_cm-1": 144, "symmetry": "Ag", "area_percent_of_strongest": 10, "kinetic_energy_and_motion": "La 55%, O 38%"}, {"frequency_cm-1": 148, "symmetry": "Ag", "area_percent_of_strongest": 6, "kinetic_energy_and_motion": "La 45%, O 45%"}, {"frequency_cm-1": 159, "symmetry": "Ag", "area_percent_of_strongest": 23, "kinetic_energy_and_motion": "O 54%, La 34%"}, {"frequency_cm-1": 171, "symmetry": "Ag", "area_percent_of_strongest": 17, "kinetic_energy_and_motion": "O 65%, La 18%, Si 17%"}, {"frequency_cm-1": 176, "symmetry": "Ag", "area_percent_of_strongest": 8, "kinetic_energy_and_motion": "O 76%, Si 16%"}, {"frequency_cm-1": 184, "symmetry": "Ag", "area_percent_of_strongest": 7, "kinetic_energy_and_motion": "O 67%, La 17%, Si 16%; stretches La–O"}, {"frequency_cm-1": 189, "symmetry": "Ag", "area_percent_of_strongest": 3, "kinetic_energy_and_motion": "O 70%, Si 16%"}, {"frequency_cm-1": 194, "symmetry": "Ag", "area_percent_of_strongest": 26, "kinetic_energy_and_motion": "O 61%, Si 22%, La 17%"}, {"frequency_cm-1": 198, "symmetry": "Ag", "area_percent_of_strongest": 26, "kinetic_energy_and_motion": "O 65%, Si 20%, La 15%; stretches La–O"}, {"frequency_cm-1": 211, "symmetry": "Ag", "area_percent_of_strongest": 30, "kinetic_energy_and_motion": "O 69%, Si 20%"}, {"frequency_cm-1": 220, "symmetry": "Ag", "area_percent_of_strongest": 15, "kinetic_energy_and_motion": "O 70%, La 17%; stretches La–O"}, {"frequency_cm-1": 229, "symmetry": "Ag", "area_percent_of_strongest": 17, "kinetic_energy_and_motion": "O 75%; stretches La–O"}, {"frequency_cm-1": 234, "symmetry": "Ag", "area_percent_of_strongest": 29, "kinetic_energy_and_motion": "O 86%; bends Si₂O₇ groups"}, {"frequency_cm-1": 242, "symmetry": "Ag", "area_percent_of_strongest": 3, "kinetic_energy_and_motion": "O 80%; stretches La–O"}, {"frequency_cm-1": 250, "symmetry": "Ag", "area_percent_of_strongest": 29, "kinetic_energy_and_motion": "O 79%; stretches La–O"}, {"frequency_cm-1": 253, "symmetry": "Ag", "area_percent_of_strongest": 42, "kinetic_energy_and_motion": "O 77%, Si 15%; stretches La–O"}, {"frequency_cm-1": 263, "symmetry": "Ag", "area_percent_of_strongest": 63, "kinetic_energy_and_motion": "O 81%; stretches La–O"}, {"frequency_cm-1": 270, "symmetry": "Ag", "area_percent_of_strongest": 32, "kinetic_energy_and_motion": "O 87%; bends Si₂O₇ groups"}, {"frequency_cm-1": 277, "symmetry": "Ag", "area_percent_of_strongest": 7, "kinetic_energy_and_motion": "O 77%, Si 16%; stretches La–O"}, {"frequency_cm-1": 300, "symmetry": "Ag", "area_percent_of_strongest": 21, "kinetic_energy_and_motion": "O 85%; bends Si₂O₇ groups"}, {"frequency_cm-1": 326, "symmetry": "Ag", "area_percent_of_strongest": 17, "kinetic_energy_and_motion": "O 87%; bends Si₂O₇ groups"}, {"frequency_cm-1": 335, "symmetry": "Ag", "area_percent_of_strongest": 100, "kinetic_energy_and_motion": "O 90%; bends Si₂O₇ groups"}, {"frequency_cm-1": 341, "symmetry": "Ag", "area_percent_of_strongest": 84, "kinetic_energy_and_motion": "O 92%; bends Si₂O₇ groups"}, {"frequency_cm-1": 360, "symmetry": "Ag", "area_percent_of_strongest": 56, "kinetic_energy_and_motion": "O 88%; bends Si₂O₇ groups"}, {"frequency_cm-1": 387, "symmetry": "Ag", "area_percent_of_strongest": 32, "kinetic_energy_and_motion": "O 83%; bends Si₂O₇ groups"}, {"frequency_cm-1": 408, "symmetry": "Ag", "area_percent_of_strongest": 6, "kinetic_energy_and_motion": "O 90%; bends Si₂O₇ groups"}, {"frequency_cm-1": 416, "symmetry": "Ag", "area_percent_of_strongest": 4, "kinetic_energy_and_motion": "O 91%; bends Si₂O₇ groups"}, {"frequency_cm-1": 430, "symmetry": "Ag", "area_percent_of_strongest": 8, "kinetic_energy_and_motion": "O 82%, Si 17%; bends Si₂O₇ groups"}, {"frequency_cm-1": 441, "symmetry": "Ag", "area_percent_of_strongest": 22, "kinetic_energy_and_motion": "O 90%; bends Si₂O₇ groups"}, {"frequency_cm-1": 457, "symmetry": "Ag", "area_percent_of_strongest": 33, "kinetic_energy_and_motion": "O 78%, Si 21%; bends Si₂O₇ groups"}, {"frequency_cm-1": 471, "symmetry": "Ag", "area_percent_of_strongest": 10, "kinetic_energy_and_motion": "O 79%, Si 19%; bends Si₂O₇ groups"}, {"frequency_cm-1": 486, "symmetry": "Ag", "area_percent_of_strongest": "<1", "kinetic_energy_and_motion": "O 72%, Si 27%; bends Si₂O₇ groups"}, {"frequency_cm-1": 491, "symmetry": "Ag", "area_percent_of_strongest": 6, "kinetic_energy_and_motion": "O 81%, Si 19%; bends Si₂O₇ groups"}, {"frequency_cm-1": 499, "symmetry": "Ag", "area_percent_of_strongest": 2, "kinetic_energy_and_motion": "O 68%, Si 31%; bends Si₂O₇ groups"}, {"frequency_cm-1": 508, "symmetry": "Ag", "area_percent_of_strongest": 8, "kinetic_energy_and_motion": "O 73%, Si 26%; bends Si₂O₇ groups"}, {"frequency_cm-1": 532, "symmetry": "Ag", "area_percent_of_strongest": 1, "kinetic_energy_and_motion": "O 78%, Si 21%; bends Si₂O₇ groups"}, {"frequency_cm-1": 539, "symmetry": "Ag", "area_percent_of_strongest": "<1", "kinetic_energy_and_motion": "O 80%, Si 19%; bends Si₂O₇ groups"}, {"frequency_cm-1": 552, "symmetry": "Ag", "area_percent_of_strongest": 4, "kinetic_energy_and_motion": "O 76%, Si 23%; bends Si₂O₇ groups"}, {"frequency_cm-1": 563, "symmetry": "Ag", "area_percent_of_strongest": 8, "kinetic_energy_and_motion": "O 84%; bends Si₂O₇ groups"}, {"frequency_cm-1": 697, "symmetry": "Ag", "area_percent_of_strongest": 57, "kinetic_energy_and_motion": "O 61%, Si 39%; stretches Si–O symmetrically"}, {"frequency_cm-1": 700, "symmetry": "Ag", "area_percent_of_strongest": 23, "kinetic_energy_and_motion": "O 60%, Si 40%; stretches Si–O symmetrically"}, {"frequency_cm-1": 838, "symmetry": "Ag", "area_percent_of_strongest": 3, "kinetic_energy_and_motion": "O 85%, Si 15%; stretches Si–O"}, {"frequency_cm-1": 850, "symmetry": "Ag", "area_percent_of_strongest": "<1", "kinetic_energy_and_motion": "O 85%; stretches Si–O"}, {"frequency_cm-1": 885, "symmetry": "Ag", "area_percent_of_strongest": 8, "kinetic_energy_and_motion": "O 58%, Si 42%; stretches Si–O antisymmetrically"}, {"frequency_cm-1": 890, "symmetry": "Ag", "area_percent_of_strongest": 21, "kinetic_energy_and_motion": "O 61%, Si 39%; stretches Si–O antisymmetrically"}, {"frequency_cm-1": 908, "symmetry": "Ag", "area_percent_of_strongest": 8, "kinetic_energy_and_motion": "O 60%, Si 40%; stretches Si–O antisymmetrically"}, {"frequency_cm-1": 918, "symmetry": "Ag", "area_percent_of_strongest": 12, "kinetic_energy_and_motion": "O 67%, Si 32%; stretches Si–O"}, {"frequency_cm-1": 925, "symmetry": "Ag", "area_percent_of_strongest": 51, "kinetic_energy_and_motion": "O 62%, Si 38%; stretches Si–O"}, {"frequency_cm-1": 942, "symmetry": "Ag", "area_percent_of_strongest": 3, "kinetic_energy_and_motion": "O 80%, Si 20%; stretches Si–O antisymmetrically"}, {"frequency_cm-1": 947, "symmetry": "Ag", "area_percent_of_strongest": 26, "kinetic_energy_and_motion": "O 64%, Si 36%; stretches Si–O"}, {"frequency_cm-1": 953, "symmetry": "Ag", "area_percent_of_strongest": 8, "kinetic_energy_and_motion": "O 80%, Si 20%; stretches Si–O antisymmetrically"}, {"frequency_cm-1": 970, "symmetry": "Ag", "area_percent_of_strongest": 11, "kinetic_energy_and_motion": "O 60%, Si 40%; stretches Si–O antisymmetrically"}, {"frequency_cm-1": 976, "symmetry": "Ag", "area_percent_of_strongest": 8, "kinetic_energy_and_motion": "O 55%, Si 45%; stretches Si–O antisymmetrically"}, {"frequency_cm-1": 986, "symmetry": "Ag", "area_percent_of_strongest": 28, "kinetic_energy_and_motion": "O 54%, Si 46%; stretches Si–O antisymmetrically"}, {"frequency_cm-1": 994, "symmetry": "Ag", "area_percent_of_strongest": 35, "kinetic_energy_and_motion": "O 57%, Si 43%; stretches Si–O antisymmetrically"}], "optical_modes_by_where_symmetry_allows_them": {"Raman": "66Ag", "infrared": "63Au"}, "mean_electronic_permittivity": 3.46}, "structure": {"cell": {"a": 6.82, "b": 6.875, "c": 12.517, "alpha": 82.84, "beta": 88.3, "gamma": 88.88}, "sites": [["La", "2i", 0.0809, 0.3337, 0.1558], ["La", "2i", 0.2377, 0.7152, 0.3517], ["La", "2i", 0.3226, 0.2631, 0.8615], ["La", "2i", 0.3692, 0.8671, 0.6394], ["Si", "2i", 0.1625, 0.8141, 0.0885], ["Si", "2i", 0.1634, 0.1942, 0.4118], ["Si", "2i", 0.2268, 0.3956, 0.6068], ["Si", "2i", 0.4302, 0.7844, 0.8962], ["O", "2i", 0.0037, 0.3266, 0.9517], ["O", "2i", 0.0182, 0.8663, 0.6546], ["O", "2i", 0.0608, 0.9817, 0.1499], ["O", "2i", 0.0766, 0.4155, 0.7086], ["O", "2i", 0.0926, 0.2832, 0.5242], ["O", "2i", 0.2937, 0.6384, 0.8385], ["O", "2i", 0.2974, 0.3521, 0.3363], ["O", "2i", 0.2995, 0.9035, 0.9827], ["O", "2i", 0.3035, 0.5971, 0.5423], ["O", "2i", 0.3085, 0.67, 0.1655], ["O", "2i", 0.3072, 0.0053, 0.447], ["O", "2i", 0.3804, 0.3151, 0.045], ["O", "2i", 0.4026, 0.2505, 0.6531], ["O", "2i", 0.4886, 0.9621, 0.8039]], "relaxed_in": "r²SCAN", "starting_structure": "a measured one from the Crystallography Open Database"}, "ground_state": {"method": "r²SCAN", "program": "dft", "energy_above_hull_meV_per_atom": 0, "magnetic_order": "none"}, "notes_on_the_results": {"notes": ["The line at 341 cm⁻¹ is 84% as strong as the strongest, so a small error could make them change places.", "In the vibration at 335 cm⁻¹, with the largest move of an atom taken as 0.1 Å, the first-order changes of length include −0.01 to +0.02 Å for Si–O (1.60 to 1.67 Å long, and changing most at 1.66) and −0.09 to +0.08 Å for La–O (2.40 to 2.83 Å long, and changing most at 2.48).", "A separate calculation of its harmonic spectrum, by frozen waves, found no imaginary mode at its own wavevectors."]}, "run_times": {"this_property": ["r²SCAN DFPT Γ-point phonons, permittivity and Born charges with their ground state (44 atoms, 16 k-points, further k-points of its own for the field's response): 1.8 min on 16 vCPUs (AMD EPYC).", "r²SCAN DFPT Raman tensors and χ⁽²⁾ with their ground state (44 atoms, 18 k-points, further k-points of its own for the field's response): 98 s on 16 vCPUs (AMD EPYC 9R45).", "Together these used 54 vCPU-minutes."]}}